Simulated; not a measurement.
{"formula": "Y2Ir4GaSn3", "space_group": "P-4m2", "property": "relaxed structure and formation energy", "method": {"name": "r²SCAN", "program": "our DFT code", "known_error": "On alloys and other crystals with few anions or none in our tests, it missed measured formation enthalpies by 0.05 eV per atom and volumes by 1.5% on average. Its competing phases and elements may have used any of our builds. Put on one zero, their energies agreed within 0.13 meV per atom in nine of ten, but about one magnetic run in fifty ended in another state."}, "notes": ["A learned potential took the relaxation's first steps, and DFT finished it. No distortion of lower symmetry was looked for, except any that an order of spins or orbitals brings, so the crystal may be unstable against one.", "The values with spin–orbit coupling rest on a further run, with no atom moved. All the others leave it out. In our tests on six compounds, our DFT code and VASP differed by 0.01 eV per atom on average in the coupling's effect on the formation energy.", "The hull is built from a list of measured and predicted phases of these elements, in the same method. Most of those were relaxed by a learned potential and then loosely by DFT, which in a few left the potential's cell as it was.", "In our tests the cohesive energies of 22 transition metals missed by 0.4 eV per atom on average, and a compound carries its elements' errors in proportion.", "The states at the Fermi level are averaged over about 0.1 eV.", "A label such as Ir1 counts that element's sites, in the structure's order.", "Our list of phases has no other structure of this formula, so none was compared.", "r²SCAN puts grey tin, the reference for Sn, about 0.1 eV per atom too far below white tin, the metal (against the real difference in Mehl et al., arXiv:2010.07168). So a metal's formation energy can be about 0.1 eV too high for each Sn atom, as our fit to measured intermetallics also finds, with a wide scatter. That changes its energy above the hull only where elemental Sn is a competing phase."], "values": {"formation_energy_eV_per_atom": -0.608, "energy_above_hull_meV_per_atom": 104, "cohesive_energy_eV_per_atom": 5.54, "band_gap_eV": 0.0, "states_at_fermi_level_per_eV_per_atom": 0.62, "unenhanced_sommerfeld_coefficient_mJ_per_K2_per_mol_of_atoms": 1.47, "density_g_per_cm3": 11.25, "volume_Å3_per_atom": 20.27, "magnetic_order": "none", "formation_energy_with_spin_orbit_eV_per_atom": -0.593, "band_gap_with_spin_orbit_eV": 0.0, "states_at_fermi_level_with_spin_orbit_per_eV_per_atom": 0.56, "dimensions_of_bonding": 3, "is_polar": false, "nearest_neighbours_Å": {"Ir–Sn": 2.55, "Ir–Ga": 2.59, "Y–Sn": 3.3}, "neighbours": {"Y": "6 Sn (4 at 3.30 and 2 at 3.47 Å), 8 Ir (4 at 3.30 and 4 at 3.49 Å) and 2 Ga at 3.47 Å", "Ir1 and Ir2": "4 Sn at 2.61 Å, 4 Ir at 3.05 Å and 4 Y at 3.49 Å", "Ir3": "3 Sn (1 at 2.55 and 2 at 2.59 Å), 2 Ga at 2.59 Å and 4 Y at 3.30 Å", "Ga": "4 Ir at 2.59 Å, 4 Sn at 3.05 Å and 4 Y at 3.47 Å [distorted cuboctahedron]", "Sn1": "4 Ir at 2.59 Å, 4 Ga at 3.05 Å and 4 Y at 3.47 Å [distorted cuboctahedron]", "Sn2": "5 Ir (1 at 2.55 and 4 at 2.61 Å) and 4 Y at 3.30 Å"}, "lowest_mixture_of_other_formulas": [{"formula": "Y2Ir3Sn5", "space_group": "Cmc2_1", "share_of_atoms": 0.508, "formation_energy_eV_per_atom": -0.681, "structure_is_by_analogy": true}, {"formula": "Y4Ir9Ga5", "space_group": "R-3m", "share_of_atoms": 0.266, "formation_energy_eV_per_atom": -0.817, "structure_is_from": "our own calculations"}, {"formula": "Y3Ir7Ga2", "space_group": "R-3m", "share_of_atoms": 0.157, "formation_energy_eV_per_atom": -0.814, "structure_is_by_analogy": true}, {"formula": "IrSn2", "space_group": "Fm-3m", "share_of_atoms": 0.069, "formation_energy_eV_per_atom": -0.298, "structure_is_from": "the Materials Project"}], "energy_above_that_mixture_meV_per_atom": 104}, "structure": {"cell": {"a": 4.307, "c": 10.923}, "sites": [["Y", "2g", 0, 0.5, 0.2514], ["Ir", "1a", 0, 0, 0], ["Ir", "1b", 0.5, 0.5, 0], ["Ir", "2g", 0, 0.5, 0.6316], ["Ga", "1c", 0.5, 0.5, 0.5], ["Sn", "1d", 0, 0, 0.5], ["Sn", "2g", 0, 0.5, 0.8655]], "relaxed_in": "r²SCAN", "before_relaxation": {"source": "a guess, made by putting other elements into a known structure and scaling its cell", "space_group": "P-4m2", "cell": {"a": 4.386, "c": 10.606}, "sites": [["Y", "2g", 0, 0.5, 0.254], ["Ir", "1a", 0, 0, 0], ["Ir", "1b", 0.5, 0.5, 0], ["Ir", "2g", 0, 0.5, 0.6315], ["Ga", "1c", 0.5, 0.5, 0.5], ["Sn", "1d", 0, 0, 0.5], ["Sn", "2g", 0, 0.5, 0.8709]]}}, "notes_on_the_results": {"notes": ["The formation energy is relative to hcp Y (ferromagnetic in r²SCAN, unlike the real metal; the moments lower that metal by about 40 meV per Y atom), fcc Ir, α-Ga and grey Sn.", "No lower state came from starting with parallel or opposed spins."]}, "run_times": {"relaxation_and_ground_state": ["The learned potential PET-MAD, first guess at the structure, which DFT may not use (10 atoms): 13 s on 4 vCPUs (AMD EPYC).", "Our DFT code, r²SCAN single point, 11 runs (10 atoms): from 13 s (192 k-points, light settings) to 47 s (192 k-points, spin-polarised, light settings) on 4 vCPUs (AMD EPYC), summing to 5.2 min.", "Our DFT code, r²SCAN single point, 2 runs (20 atoms, spin-polarised, light settings): 18 s (98 k-points) and 44 s (96 k-points) on 16 vCPUs (AMD EPYC).", "Our DFT code, r²SCAN relaxation, 2 runs (10 atoms, 6 steps): 13 s (196 k-points) and 21 s (432 k-points) on 16 vCPUs (AMD EPYC).", "Our DFT code, r²SCAN single point with band energies (10 atoms, 256 k-points, bands at 121 k-points): 13 s on 16 vCPUs (AMD EPYC).", "Our DFT code, r²SCAN single point with density of states (10 atoms, 147 k-points, 1,176-point k-mesh for the density of states): 14 s on 16 vCPUs (AMD EPYC).", "Our DFT code, r²SCAN+SOC single point with density of states (10 atoms, 147 k-points, 1,176-point k-mesh for the density of states): 38 s on 16 vCPUs (AMD EPYC).", "Together these used 65 vCPU-minutes."]}}